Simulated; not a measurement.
{"what": "The least recoil energy that knocks TiO₄ off a surface, as in sputtering and in the ion step of plasma atomic layer etching", "surface": "bare TiN(100), then modified (added O: 6 in the cell, or 8.4 per nm²)", "kick": "It's given to the group TiO₄, led by its Ti, with ligands that it shared with its neighbours, along the outward normal. All its atoms get the same velocity, whereas a real collision usually hits one. Of a recoil of the Ti alone, only 43% would be the motion of the group as a whole, so its threshold could be quite different.", "series": "Other records change the material, its ending, the modifier, its coverage, the kicked atoms or the angle.", "method": "Born–Oppenheimer molecular dynamics in plane-wave PAW DFT, with r²SCAN in VASP, a cutoff of 400 eV and no dipole correction. It has a shifted 2×2 mesh, Gaussian smearing of 0.2 eV, whose free energy it follows, and the PAW files N, O and Ti_pv.", "search": "The kicked atoms are given one common velocity, and the rest start still, at 0 K. Velocity Verlet moves them on VASP's forces, with no thermostat and a time step that keeps each move under about 0.1 Å. As bonds stretch, the electrons are solved again from spin-polarised starts, and a lower state is taken. A trial near the threshold then goes back to about where that state became the lower. The energy that it still gains is added to the outward motion of the kicked atoms and their ligands. A trial ends once the leading atom has turned back, or has come clear, with whatever it carries, by 2.5 Å more than the covalent radii's sum and at least 4 Å, or by 0.8 Å less once it's over the whole slab and pulled by under 0.2 eV/Å. One that does neither in 1.6 ps or 700 steps, or that nears the slab's next image, counts as not leaving. One that is clear counts as leaving if it has energy to spare. That is its kinetic energy along the normal, less the binding that remains and the numerical drift of the total energy, of which a hot molecule, or one with atoms that weren't kicked, is charged only its rise's share. The binding comes from the slab and the fragment calculated apart, each neutral and as it stands. Kicks are tried until one that takes it off and one that doesn't lie within 6%. That assumes that a stronger kick never does less, which can fail where the atom runs into others or can take them with it. Where that seemed likely, a weaker kick was tried too.", "limits": "This is one site and one direction, and counts only the first flight. What leaves is taken to be neutral, and the electrons stay in their lowest state that was found. Their total spin is free to change, which a real flight may be too quick for, and would then cost more. There are no vibrations, which would spread the threshold, and no spin–orbit coupling, which would lower it for a heavy open-shell atom. It isn't the ion energy at which sputtering begins, since an ion passes on only part of its energy, and that has to be turned outwards.", "check_against_measurements": "Three thresholds in r²SCAN were checked against electron-beam damage. A threshold's largest part is the energy to free an atom, which was checked by 24 elements' cohesive energies, without zero-point or spin–orbit terms. In r²SCAN those are a mean of 0.36 eV (6%) off, and the differences between elements 0.51 eV (25%), of which 94% have the right sign. The three thresholds meet the marks that were set beforehand, and those differences miss theirs, of 20%. Neither check has a surface of this sort, so it's unchecked.", "slab": "Ti₃₂N₃₂O₆, over 71 Å². The slab was cut from the bulk crystal, with 4 atomic layers. The lowest 2 are held at the bulk's places. The modified layer is the lowest, in r²SCAN+rVV10 in our DFT code, of those that learned potentials proposed after 6,167 trial structures. A plasma leaves a layer that is less ordered, and often thicker. Its lattice is r²SCAN+rVV10's, from our DFT code. Its free atoms were relaxed in r²SCAN in VASP, to a largest force of 0.03 eV/Å.", "threshold_in_r²SCAN": {"eV": 28.9, "between_eV": [28.09, 29.64], "found": "as the middle of those two kicks, to within 2.7%", "the_Ti_leaves_just_above_it_as": "TiO₄", "ratio_to_the_frozen_removal_energy": 1.3}, "the_kicked_atoms": {"about": "In r²SCAN, before the kick. Bonds are judged by distance, up to 1.25 times the covalent radii's sum, but none is counted between a compound's cations, and only one for an H on a non-metal. Bader's charges scatter by about 0.1 e between like atoms.", "kicked_mass_Da": 111.9, "depth_of_the_Ti_under_the_highest_atom_Å": 0.25, "bonds_to_the_rest_Å": {"Ti–N": [1.92], "O–Ti": [1.75, 1.75, 1.79, 1.79]}, "bonds_within_the_group_Å": {"Ti–O": [1.89, 1.89, 1.98, 1.98]}, "Bader_charges_e": {"the_kicked_Ti": 2.17, "the_whole_group": -2.05, "mean_of_the_atoms_that_hold_it": {"N": -1.44, "Ti": 2.05}}}, "frozen_removal_energy": {"about": "The energy to take the kicked atoms far away with every atom frozen, theirs and the slab's, as single points on the r²SCAN structure. The slab and the free atoms are each neutral, and each the lowest that a few starting spins led to. The other methods start from r²SCAN's electronic states, and only rVV10 has long-range dispersion. Nothing relaxes, so it's more than a desorption energy.", "eV": {"r²SCAN": 22.12, "r²SCAN+rVV10": 22.55, "PBEsol": 22.3, "RPBE": 19.7}, "the_methods": "agree that it costs energy", "spread_eV": 2.85, "spread_%_of_r²SCAN's": 12.9, "moments_in_r²SCAN_μB": {"free TiO₄": 2, "the slab that is left": 0.04}}, "trials_in_r²SCAN": [{"kick_eV": 23.88, "outcome": "the Ti turned back", "after_fs": 101, "steps_calculated": 52, "highest_rise_of_the_group's_centre_Å": 2.0, "gained_by_changes_of_spin_state_eV": 0.03, "drift_of_the_total_energy_%_of_the_kick": 0.4}, {"kick_eV": 28.09, "outcome": "TiO₂ comes clear, but would fall back", "kicked_atoms_that_the_Ti_left_behind": ["O", "O"], "after_fs": 154, "steps_calculated": 84, "highest_rise_of_the_group's_centre_Å": 3.44, "drift_of_the_total_energy_%_of_the_kick": 1.5}, {"kick_eV": 29.64, "outcome": "TiO₄ leaves", "after_fs": 130, "steps_calculated": 75, "highest_rise_of_the_group's_centre_Å": 3.7, "kinetic_energy_along_the_normal_eV": 0.93, "binding_that_remains_eV": 0.42, "spare_eV": 0.47, "drift_of_the_total_energy_%_of_the_kick": 0.2}, {"kick_eV": 31.27, "outcome": "TiO₄ leaves", "after_fs": 103, "steps_calculated": 70, "highest_rise_of_the_group's_centre_Å": 3.9, "kinetic_energy_along_the_normal_eV": 3.44, "binding_that_remains_eV": 0.64, "spare_eV": 2.87, "gained_by_changes_of_spin_state_eV": 0.18, "drift_of_the_total_energy_%_of_the_kick": -0.4}], "the_slowest_flight_that_left": {"about": "In r²SCAN, after the kick of 29.64 eV. The rise, the kinetic energy and the pull are along the normal, for the centre of mass of the kicked atoms with any ligands that hung on them, less any that have broken away. Their moment is that within the PAW spheres, which hold only part of it.", "columns": ["fs", "rise_Å", "kinetic_energy_eV", "the_cell's_potential_energy_eV", "pull_back_eV_per_Å", "moment_μB"], "rows": [[7.59, 0.52, 23.86, 5.39, 15.82, 0.0], [16.56, 1.04, 16.26, 10.79, 12.25, 0.88], [26.88, 1.54, 10.78, 13.53, 10.23, 1.15], [39.61, 2.02, 6.3, 17.87, 8.17, 1.65], [58.99, 2.55, 3.2, 22.26, 2.89, 0.88], [81.07, 3.01, 1.84, 23.61, 3.66, 0.48], [114.72, 3.5, 1.0, 22.93, 0.57, 1.26]], "hardest_pull_eV_per_Å": 15.87, "at_a_rise_of_Å": 0.6, "as_TiO₄_comes_clear": {"angle_from_the_normal_deg": 1, "kinetic_energy_of_its_sideways_motion_eV": 0.0, "kinetic_energy_of_its_rotation_and_vibration_eV": 2.73, "kinetic_energy_of_the_slab_eV": 2.54, "largest_move_of_an_atom_of_the_slab_Å": 0.75}}, "tests_of_the_method": {"The frozen removal energy in r²SCAN on a shifted 4×4 mesh": {"eV": 22.13, "difference_eV": 0.01, "difference_%": 0.0}}, "structure": {"about": "In Å, with atoms counted from 0.", "cell": [[8.449, 0.0, 0.0], [0.0, 8.449, 0.0], [0.0, 0.0, 22.4]], "symbols": ["Ti", "Ti", "Ti", "Ti", "Ti", "Ti", "Ti", "Ti", "N", "N", "N", "N", "N", "N", "N", "N", "Ti", "Ti", "Ti", "Ti", "Ti", "Ti", "Ti", "Ti", "N", "N", "N", "N", "N", "N", "N", "N", "Ti", "Ti", "Ti", "Ti", "Ti", "Ti", "Ti", "Ti", "N", "N", "N", "N", "N", "N", "N", "N", "Ti", "Ti", "Ti", "Ti", "Ti", "Ti", "Ti", "Ti", "N", "N", "N", "N", "N", "N", "N", "N", "O", "O", "O", "O", "O", "O"], "positions": [[2.112, 4.224, 2.0], [4.224, 6.336, 2.0], [2.112, 0.0, 2.0], [4.224, 2.112, 2.0], [6.336, 4.224, 2.0], [0.0, 6.336, 2.0], [6.336, 0.0, 2.0], [0.0, 2.112, 2.0], [4.224, 4.224, 2.0], [6.336, 6.336, 2.0], [4.224, 0.0, 2.0], [6.336, 2.112, 2.0], [0.0, 4.224, 2.0], [2.112, 6.336, 2.0], [0.0, 0.0, 2.0], [2.112, 2.112, 2.0], [4.224, 4.224, 4.112], [6.336, 6.336, 4.112], [4.224, 0.0, 4.112], [6.336, 2.112, 4.112], [0.0, 4.224, 4.112], [2.112, 6.336, 4.112], [0.0, 0.0, 4.112], [2.112, 2.112, 4.112], [6.336, 4.224, 4.112], [0.0, 6.336, 4.112], [6.336, 0.0, 4.112], [0.0, 2.112, 4.112], [2.112, 4.224, 4.112], [4.224, 6.336, 4.112], [2.112, 0.0, 4.112], [4.224, 2.112, 4.112], [6.342, 4.23, 6.365], [-0.084, 6.25, 6.263], [6.262, 0.001, 6.329], [0.015, 2.183, 6.303], [2.113, 4.151, 6.331], [4.295, 6.351, 6.303], [2.189, 0.076, 6.344], [4.221, 2.11, 6.433], [-0.002, 4.215, 6.2], [2.112, 6.328, 6.272], [-0.008, -0.002, 6.271], [2.129, 2.116, 6.206], [4.233, 4.225, 6.263], [6.329, 6.334, 6.199], [4.228, 0.018, 6.206], [6.336, 2.12, 6.263], [1.165, 3.085, 9.433], [2.097, 6.379, 8.232], [0.041, -0.018, 8.23], [4.029, 1.916, 10.24], [4.227, 4.294, 8.689], [7.395, 5.282, 9.441], [5.197, -0.947, 9.434], [6.405, 2.111, 8.686], [2.196, 4.292, 8.3], [4.123, 6.295, 8.347], [1.959, -0.153, 8.223], [4.311, 2.202, 8.364], [6.285, 4.171, 8.325], [0.058, 6.392, 8.34], [6.402, 0.081, 8.298], [-0.043, 2.007, 8.347], [6.325, 6.415, 10.385], [2.162, 2.041, 10.486], [0.077, 4.21, 10.385], [4.124, 3.892, 10.392], [6.002, 2.004, 10.39], [4.145, 0.048, 10.482]], "held_atoms": [0, 1, 2, 3, 4, 5, 6, 7, 8, 9, 10, 11, 12, 13, 14, 15, 16, 17, 18, 19, 20, 21, 22, 23, 24, 25, 26, 27, 28, 29, 30, 31], "kicked_atoms": [51, 65, 69, 67, 68], "direction_of_the_kick": [0, 0, 1], "moves_of_over_0.2_Å_by_the_end_of_the_trial_at_29.64_eV": {"Ti 32": [-0.02, -0.02, 0.52], "Ti 33": [0.0, 0.0, 0.3], "Ti 38": [-0.05, -0.05, 0.33], "Ti 39": [-0.01, -0.01, 0.6], "N 41": [-0.01, -0.01, 0.25], "N 42": [-0.01, -0.01, 0.25], "Ti 48": [-0.23, 0.23, 0.32], "Ti 49": [-0.03, -0.08, 0.32], "Ti 50": [-0.07, -0.03, 0.33], "Ti 51": [-0.33, -0.27, 3.63], "Ti 52": [-0.05, 0.08, 0.57], "Ti 53": [0.02, 0.03, 0.45], "Ti 54": [0.22, -0.25, 0.32], "Ti 55": [0.1, -0.01, 0.52], "N 56": [0.04, 0.02, 0.54], "N 57": [0.06, -0.1, 0.24], "N 58": [0.01, 0.0, 0.27], "N 59": [0.11, 0.11, 0.51], "N 60": [-0.01, -0.02, 0.46], "N 61": [-0.02, -0.02, 0.35], "N 62": [0.03, 0.05, 0.57], "N 63": [-0.06, 0.06, 0.23], "O 64": [-0.07, -0.2, 0.72], "O 65": [0.46, 0.03, 4.69], "O 66": [-0.19, -0.06, 0.71], "O 67": [0.81, -0.13, 2.8], "O 68": [0.11, 0.9, 2.81], "O 69": [0.05, 0.5, 4.7]}}, "run_times": ["r²SCAN relaxation in VASP (70 atoms): 917 s on 32 vCPUs (AMD EPYC).", "single point in VASP (r²SCAN), 7 runs (65 to 70 atoms): 142 to 1,973 s each on 32 vCPUs (AMD EPYC, Intel Xeon).", "single points of a free atom or molecule in VASP, in several spin states (r²SCAN), 4 runs (3 to 5 atoms): 110 to 1,041 s each on 16 vCPUs (AMD EPYC, Intel Xeon).", "a leg of a r²SCAN trajectory in VASP, 16 runs (70 atoms): 1,976 to 9,188 s each on 32 vCPUs (AMD EPYC).", "single points in VASP (r²SCAN, r²SCAN+rVV10, PBEsol, RPBE), 2 runs (65 to 70 atoms): 267 to 1,412 s each on 32 vCPUs (AMD EPYC).", "single points of a free atom or molecule in VASP, in several spin states (r²SCAN, r²SCAN+rVV10, PBEsol, RPBE) (5 atoms): 647 s on 16 vCPUs (AMD EPYC).", "r²SCAN single point in VASP, with Bader's charges by critic2 (70 atoms): 158 s on 32 vCPUs (AMD EPYC)."]}